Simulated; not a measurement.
{"title": "Be in place of Ga, by its depth in H-covered GaN(0001)", "sort": "surface segregation", "process": "epitaxy on GaN from the vapour, or its doping, pretreatment or contamination", "equation": "Be (deep) + Ga (shallow) → Be (shallow) + Ga (deep)", "surface": "H-covered GaN(0001): the face that ends in Ga. Three top atoms in four bear H.", "series": [{"series": "surface segregation, as the dopant changes (its sublattice: cation sites; crystal: GaN; face: (0001); cover: H; with one top atom in four uncovered)", "what_changes": "the dopant", "here": "Be"}, {"series": "surface segregation, as the face changes (dopant: Be; its sublattice: cation sites; crystal: GaN; cover: H)", "what_changes": "the face", "here": "(0001), with one top atom in four uncovered"}], "method": {"slab": "The slab has 10 atomic layers, and was built at the bulk's r²SCAN+rVV10 lattice constants. Its lowest two layers are held, as is the underside's ending of H on three dangling bonds in four and BF₃ on the fourth. The top's reconstruction and cover were chosen, and weren't tested against others. The dopant was relaxed from the lattice's sites. No other form, such as an interstitial, was searched for. For this record DFT relaxed all but the 45 held atoms of the slab's 150 (BeGa₅₉B₃N₆₀H₁₈F₉), in a periodic cell of 11.01 by 11.01 Å at 120° (1.05 nm²) that is 27.5 Å high.", "dft": "Plane-wave PAW DFT in our DFT code, with a cutoff of 570 eV (around which the plane waves fade out), a 2×2 mesh of k-points shifted from Γ by 0.5 and 0.5 of a step, Gaussian smearing of 0.02 eV and a dipole correction. Structures were converged on r²SCAN+rVV10's own forces, to 0.03 eV/Å unless a doubt says otherwise, by our optimiser, in which a learned potential only chooses the next point. Each energy is then a single point with a search for lower electronic states, magnetic ones included. The values in HSE06-D3(BJ), rev-vdW-DF2, RPBE and ωB97M-V are such single points on r²SCAN+rVV10's structures, and not those methods' own minima or saddles. RPBE has no dispersion term, so can put a state that dispersion binds, as it does a large adsorbed molecule, far too high.", "search": "Each slab was relaxed by DFT from the built lattice, with no search for rebuilt forms, so a lower form may exist.", "warnings": "The optimiser's points go through the program's interface for dynamics, which can warn of a trajectory's energy whenever the search jumps to an unrelated structure. A real change of electronic state at a given structure shows against its single point, and is then listed as a doubt."}, "known_errors": ["This sort of step missed our check against measurements. Against 6 measured segregation enthalpies on Si(001) and Ge(001), r²SCAN+rVV10 was off by 0.29 eV on average (53% of their mean size), and too low in 4. On the same structures the error was 0.30 eV (53%) in HSE06-D3(BJ), 0.26 eV (47%) in rev-vdW-DF2, 0.28 eV (51%) in RPBE. Of 9 differences over 0.3 eV between those cases, r²SCAN+rVV10 had the right sign in 8, and was off by 0.39 eV (72%) on average. The references are all one laboratory's, from growth that may not have reached equilibrium, and no compound was checked.", "On our structures, mostly of non-metals, VASP's single points repeated 133 of r²SCAN+rVV10's barriers to 0.008 eV on average (1% of their mean size), and 159 reaction energies to 0.012 eV (1%). A finer k-mesh moved such values by under 0.01 eV on average (under 1%), and by 0.17 eV at most.", "Segregation energies can depend more on the k-mesh than that average, where the dopant gives a carrier. A dopant can also give its carrier to the surface's own states, and its energy then needn't have levelled off by the deep reference's layer.", "Energies are electronic ones, extrapolated to no smearing, with no zero-point, thermal or entropy terms and no spin–orbit coupling. They hold for this slab and coverage, and the slab's size wasn't varied for this case."], "doubts": ["This thin slab has an unscreened field from the crystal's polarisation, which a thick film lacks. It shifts a charged dopant's energy with depth, so these values aren't a thick film's."], "values": [{"quantity": "segregation energy to the top atomic layer (a covered site)", "definition": "The neutral slab's energy with the Be atom there, less that with it in the fifth atomic layer, so it's negative where the shallower site is favoured. There is one Be atom to 105 Å² of the face, so neither state is the dilute bulk's. Where a layer has several such sites, the lowest counts. In a covered site the Be atom starts bonded to that site's H.", "eV": {"r²SCAN+rVV10": 0.0, "HSE06-D3(BJ)": -0.58, "rev-vdW-DF2": 0.29, "RPBE": 0.3}, "agreement": "The slab's 3 methods with dispersion disagree on the sign, and span 0.87 eV."}, {"quantity": "segregation energy to the top atomic layer (a threefold site)", "definition": "As for the value before, at this site.", "eV": {"r²SCAN+rVV10": -0.56, "HSE06-D3(BJ)": -0.6, "rev-vdW-DF2": -0.54, "RPBE": -0.59}, "agreement": "The slab's 3 methods with dispersion agree on the sign, and span 0.06 eV, or 11% of r²SCAN+rVV10's value. RPBE, without dispersion, has the same sign as r²SCAN+rVV10."}, {"quantity": "segregation energy to the third atomic layer", "definition": "As for the value before, at this site.", "eV": {"r²SCAN+rVV10": -0.04, "HSE06-D3(BJ)": -0.06, "rev-vdW-DF2": -0.04, "RPBE": -0.05}, "agreement": "The slab's 3 methods with dispersion agree on the sign, and span 0.02 eV. RPBE, without dispersion, has the same sign as r²SCAN+rVV10."}], "notes": ["In HSE06-D3(BJ) the total moment of 3 of the states doesn't fit the number of electrons, since levels are partly filled over the k-points. A state with a gap may lie lower in that method."], "states": {"about": "All of these are r²SCAN+rVV10's, unless a key names another method. An atom's number is its place in the cell, and a bonded neighbour is any atom within about 1.3 times the sum of the covalent radii, which at a saddle can be a mere contact. Atoms' moments are Hirshfeld's. A slab's gap and edges are those of the whole thin slab at its k-points, surface states and underside included, so they aren't the material's own. Those points omit Γ, so they can overstate even the slab's gap, and serve only to compare states. The dipole is the whole cell's, and is positive where its positive end is on top.", "each": [{"state": "Be in the top atomic layer (a covered site)", "formula": "BeGa₅₉B₃N₆₀H₁₈F₉", "forms_relaxed_by_dft": 1, "bonded_neighbours_Å": {"Be6": "N17 1.71, N20 1.73, N16 1.73, H149 1.71"}, "bader_charges_e": {"Be6": 1.72}, "moments_muB": {"cell": 1.0, "H149": 0.6, "Be6": 0.11}, "gap_eV": {"r²SCAN+rVV10": 1.93, "HSE06-D3(BJ)": 2.79}, "band_edges_from_the_vacuum_eV": {"r²SCAN+rVV10": {"highest_filled": -7.03, "lowest_empty": -5.09}, "HSE06-D3(BJ)": {"highest_filled": -7.52, "lowest_empty": -4.73}}, "dipole_e_Å": 0.64, "positions_Å": "Be6 3.65 3.18 18.60; N16 4.53 1.71 18.35; N17 1.95 3.18 18.35; N20 4.53 4.64 18.35; H149 3.39 3.18 20.29"}, {"state": "Be in the top atomic layer (a threefold site)", "formula": "BeGa₅₉B₃N₆₀H₁₈F₉", "forms_relaxed_by_dft": 1, "bonded_neighbours_Å": {"Be1": "N23 1.70, N13 1.70, N16 1.73"}, "bader_charges_e": {"Be1": 1.73}, "gap_eV": {"r²SCAN+rVV10": 0.0, "HSE06-D3(BJ)": 0.0}, "dipole_e_Å": 0.49, "positions_Å": "Be1 3.66 -0.02 18.54; N13 1.96 0.00 18.36; N16 4.52 1.47 18.35; N23 4.52 -1.47 18.36"}, {"state": "Be in the third atomic layer", "formula": "BeGa₅₉B₃N₆₀H₁₈F₉", "forms_relaxed_by_dft": 2, "bonded_neighbours_Å": {"Be28": "N16 1.79, N42 1.79, N40 1.80, N37 1.89"}, "bader_charges_e": {"Be28": 1.73}, "gap_eV": {"r²SCAN+rVV10": 0.0, "HSE06-D3(BJ)": 0.0}, "dipole_e_Å": 0.58, "positions_Å": "N16 4.62 1.65 18.17; Be28 4.62 1.65 16.38; N37 3.72 0.08 15.82; N40 6.31 1.59 15.77; N42 3.73 3.08 15.78"}, {"state": "Be in the fifth atomic layer", "formula": "BeGa₅₉B₃N₆₀H₁₈F₉", "forms_relaxed_by_dft": 2, "bonded_neighbours_Å": {"Be54": "N42 1.79, N65 1.82, N64 1.82, N68 1.85"}, "bader_charges_e": {"Be54": 1.73}, "gap_eV": {"r²SCAN+rVV10": 0.0, "HSE06-D3(BJ)": 0.0}, "dipole_e_Å": 0.66, "positions_Å": "N42 3.66 3.18 15.60; Be54 3.66 3.16 13.81; N64 4.53 1.68 13.20; N65 1.95 3.18 13.19; N68 4.53 4.67 13.20"}]}, "run_times": ["r²SCAN+rVV10 relaxation in our DFT code, with the learned potential PET-MAD choosing the steps, 6 runs (150 atoms): 688 to 1,601 s each on 16 vCPUs (AMD EPYC 9755, AMD EPYC 9R45, Intel Xeon 6975P-C).", "r²SCAN+rVV10 single point in our DFT code, with a search for lower electronic states, 6 runs (150 atoms): 261 to 624 s each on 16 vCPUs (AMD EPYC, Intel Xeon).", "rev-vdW-DF2 single point in our DFT code, with a search for lower electronic states, 4 runs (150 atoms): 162 to 375 s each on 16 vCPUs (AMD EPYC, Intel Xeon).", "RPBE single point in our DFT code, with a search for lower electronic states, 4 runs (150 atoms): 174 to 283 s each on 16 vCPUs (AMD EPYC, Intel Xeon).", "HSE06-D3(BJ) single point in our DFT code, with a search for lower electronic states, 4 runs (150 atoms): 635 to 2,963 s each on 32 vCPUs (AMD EPYC, AMD EPYC 9755).", "ωB97M-V single point in our DFT code, with a search for lower electronic states (150 atoms): 4,016 s on 32 vCPUs (Intel Xeon)."]}